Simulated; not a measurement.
{"formula": "TlNpTaO6", "space_group": "Imma", "property": "magnetic ground state among collinear orders", "method": {"name": "r²SCAN+U (U = 1 eV on Np)", "program": "dft", "known_error": "Our tests don't give its error for the magnetic order of a compound of Np or Pu, and it can choose the wrong order, or give one to a crystal that really has none."}, "notes": ["The moments are spins alone, and a site's is that within a sphere whose radius is about 0.4 of its atom's shortest bond.", "A label such as O3 counts that element's sites, in the structure's order.", "The values with spin–orbit coupling rest on a further run, with no atom moved and the spins started along c. All the others leave it out. A small change in an actinide's spin doesn't show that the coupling matters little.", "The moments on neptunium are the spins alone, without the orbital moment, which opposes the spin and is usually as large or larger. The real moments on neptunium, and their order, may be quite different, or they may vanish.", "With spin–orbit coupling a gap in r²SCAN+U is usually too narrow, so it needn't be nearer the real one than the gap without."], "caution": "Some of these results are doubtful; see the notes after them.", "values": {"magnetic_order": "antiferromagnetic", "kind_of_order_is_decided_in_this_method": true, "net_moment_μB_per_formula_unit": 0.0, "site_moments_μB": {"Np": [1.06, -1.06], "O3": [0.04, -0.04]}, "with_spin_orbit": {"sizes_of_spin_moments_μB": {"Np": 0.97}}, "without_it_on_the_same_k_points": {"sizes_of_spin_moments_μB": {"Np": 1.06}}, "list_of_orders": [{"order": "the ground state's order (spins opposed in all of the Np–Np pairs at 3.89 Å, none at 6.51 Å and none at 7.43 Å)", "energy_meV_per_magnetic_atom": -8.6}, {"order": "spins opposed in all of the Np–Np pairs at 3.89 Å, half at 6.51 Å and all at 7.43 Å", "energy_meV_per_magnetic_atom": -7.9}, {"order": "spins opposed in all of the Np–Np pairs at 3.89 Å, all at 6.51 Å and none at 7.43 Å", "energy_meV_per_magnetic_atom": -7.2}, {"order": "spins opposed in half of the Np–Np pairs at 3.89 Å, half at 6.51 Å and all at 7.43 Å", "energy_meV_per_magnetic_atom": -4.1}, {"order": "parallel spins", "energy_meV_per_magnetic_atom": 0}]}, "structure": {"cell": {"a": 7.426, "b": 7.793, "c": 10.687}, "sites": [["Tl", "4e", 0, 0.25, 0.5625], ["Np", "4a", 0, 0, 0], ["Ta", "4c", 0.25, 0.25, 0.25], ["O", "4e", 0, 0.25, 0.3085], ["O", "4e", 0, 0.25, 0.9302], ["O", "16j", 0.1969, 0.0697, 0.1239]], "relaxed_in": "r²SCAN+U (U = 1 eV on Np)", "starting_structure": "a calculated one from the Alexandria database"}, "ground_state": {"method": "r²SCAN+U", "program": "dft", "energy_above_hull_meV_per_atom": 58}, "notes_on_the_results": {"notes": ["By their coarse meshes of k-points, the list's energies can be several meV off.", "Spins are opposed in all of the Np–Np pairs at 3.90 Å. The spins form alternating (010) layers, 3.9 Å apart.", "This is the lowest state found from nine collinear starts. The list's distances and energies, per Np, are from rougher runs with fewer k-points, on the structure relaxed from parallel spins. With the two compared states relaxed and with the full k-points, this state lies 8.7 meV per Np below parallel spins. The list leaves out further states, from −4.1 up.", "The electrons with a U may settle in several states, and this is the lowest that a search found in this cell.", "The ground state's band edges weren't searched for again with spin–orbit coupling, so its gap with that may be too wide."]}}